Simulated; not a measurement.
{"formula": "NaLaI4", "space_group": "P2/m", "property": "relaxed structure and formation energy", "method": {"name": "r²SCAN+rVV10", "program": "our DFT code", "known_error": "On layered crystals in our tests, it missed measured formation enthalpies by 0.08 eV per atom and volumes by 1.9% on average. Its competing phases and elements may have used any of our builds. Put on one zero, their energies agreed within 0.13 meV per atom in nine of ten, but about one magnetic run in fifty ended in another state."}, "notes": ["The values with spin–orbit coupling rest on a further run, with no atom moved. All the others leave it out. In our tests on six compounds, our DFT code and VASP differed by 0.01 eV per atom on average in the coupling's effect on the formation energy.", "The hull is built from a list of measured and predicted phases of these elements, in the same method. Most of those were relaxed by a learned potential and then loosely by DFT, which in a few left the potential's cell as it was.", "A label such as I1 counts that element's sites, in the structure's order.", "The formation energy is relative to bcc Na, double hcp La and solid I₂.", "Our list of phases has no other structure of this formula, so none was compared.", "The gap of a halide in r²SCAN+rVV10 is typically 25 to 35% too narrow, by our tests.", "With spin–orbit coupling a gap in r²SCAN+rVV10 is usually too narrow, so it needn't be nearer the real one than the gap without."], "values": {"formation_energy_eV_per_atom": -1.615, "energy_above_hull_meV_per_atom": 57, "cohesive_energy_eV_per_atom": 3.48, "band_gap_eV": 2.86, "gap_is_direct": true, "least_direct_gap_eV": 2.86, "density_g_per_cm3": 4.42, "volume_Å3_per_atom": 41.94, "magnetic_order": "none", "formation_energy_with_spin_orbit_eV_per_atom": -1.6, "band_gap_with_spin_orbit_eV": 2.61, "least_direct_gap_with_spin_orbit_eV": 2.61, "dimensions_of_bonding": 2, "is_polar": false, "nearest_neighbours_Å": {"La–I": 3.12, "Na–I": 3.19}, "neighbours": {"Na": "6 I (4 at 3.19 and 2 at 3.22 Å) [NaI₆ octahedron, angles 87 to 93°]", "La": "6 I (2 at 3.12 and 4 at 3.21 Å) [LaI₆ octahedron]", "I1": "2 La at 3.21 Å and 1 Na at 3.22 Å", "I2": "1 La at 3.12 Å and 2 Na at 3.19 Å"}, "lowest_mixture_of_other_formulas": [{"formula": "LaI3", "space_group": "Cmcm", "share_of_atoms": 0.667, "formation_energy_eV_per_atom": -1.773, "structure_is_from": "the Materials Project"}, {"formula": "NaI", "space_group": "Fm-3m", "share_of_atoms": 0.333, "formation_energy_eV_per_atom": -1.472, "structure_is_from": "the Materials Project"}], "energy_above_that_mixture_meV_per_atom": 57}, "structure": {"cell": {"a": 6.967, "b": 4.631, "c": 7.802, "beta": 91.31}, "sites": [["Na", "1a", 0, 0, 0], ["La", "1f", 0, 0.5, 0.5], ["I", "2m", 0.2633, 0, 0.6658], ["I", "2n", 0.2514, 0.5, 0.1735]], "relaxed_in": "r²SCAN+rVV10", "before_relaxation": {"source": "a calculated one from the Alexandria database", "space_group": "P2/m", "cell": {"a": 7.594, "b": 4.722, "c": 8.097, "beta": 94.4}, "sites": [["Na", "1a", 0, 0, 0], ["La", "1f", 0, 0.5, 0.5], ["I", "2m", 0.242, 0, 0.6678], ["I", "2n", 0.2233, 0.5, 0.1903]]}}, "notes_on_the_results": {"notes": ["DFT reaches this structure both by itself and after a learned potential has taken the relaxation's first steps. No distortion of lower symmetry was looked for, except any that an order of spins or orbitals brings, so the crystal may be unstable against one.", "Through its 6 I, Na shares edges with 2 Na and 4 La. Through its 6 I, La shares edges with 4 Na and 2 La.", "The strongest bonds, judged by their lengths, form layers, and the shortest contact between those is I–I at 4.24 Å.", "No moments survive from a start with parallel spins.", "The band gap is direct, at Γ."]}, "run_times": {"relaxation_and_ground_state": ["The learned potential PET-MAD, first guess at the structure, which DFT may not use (6 atoms): 12 s on 4 vCPUs (AMD EPYC).", "Our DFT code, r²SCAN+rVV10 single point, 3 runs (6 atoms): from 7 s (24 k-points) to 21 s (32 k-points, spin-polarised) on 4 vCPUs (Intel Xeon), summing to 47 s.", "Our DFT code, r²SCAN+rVV10 relaxation (6 atoms, 48 k-points, 7 steps): 5 s on one H100 GPU.", "Our DFT code, r²SCAN+rVV10 relaxation, 2 runs (6 atoms, 24 k-points): 6 s (5 steps) and 7 s (4 steps) on 16 vCPUs (AMD EPYC).", "Our DFT code, r²SCAN+rVV10 relaxation (6 atoms, 144 k-points, 2 steps): 14 s on 4 vCPUs (AMD EPYC 9R45).", "Our DFT code, r²SCAN+rVV10 single point with band energies, 2 runs (6 atoms, 48 k-points): 6 s (bands at 5 k-points) and 23 s (bands at 94 k-points) on 4 vCPUs (Intel Xeon).", "Our DFT code, r²SCAN+rVV10+SOC single point with band energies (6 atoms, 24 k-points, bands at 13 k-points): 5 s on 16 vCPUs (AMD EPYC).", "Our DFT code, r²SCAN+rVV10+SOC single point with band energies (6 atoms, 24 k-points, with a search for the band edges over many further k-points): 3 s on one H100 GPU.", "Together these used 12 vCPU-minutes and 9 s of an H100."]}}